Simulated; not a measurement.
{"material": "P6₃/mcm Ti₅Si₃(10-10) on Pm-3m VRh₃(110)", "family": "joints between two conductors", "design": {"substrate": "VRh3", "film": "Ti5Si3", "fit": 1}, "method": "One abrupt interface between two stoichiometric slabs in vacuum, at 0 K, with the film strained to the substrate. Indices are on the axes of each space group's standard setting. Each crystal was relaxed beforehand in r²SCAN+rVV10 in VASP. The learned potential PET-MAD ranked its faces and endings, and with D3 chose the arrangement, and but for magnetic metals and some other magnets set the film's thinning and inner displacements and each slab's far face, which DFT holds as they are. r²SCAN+rVV10 in our DFT code (PAW, 480 eV, dipole correction) relaxed up to 6 Å on each side of the interface, and the same atoms of each slab alone, for up to three pairs of endings. The values are those of the pair with the highest work of separation less the cost of its two cuts, which is the potential's less what the bare slabs gain in DFT.", "check_against_measurements": {"summary": "The works were compared with published values for 30 pairs. The 6 pairs of solid elements, whose values rest on estimated surface energies, were 0.27 J/m² off (root mean square), but the 24 of a metal on a carbide, nitride or boride, mostly measured as liquid drops and then raised by 28% (the median by which the solid metals' calculated surface energies exceed their liquids' measured surface tensions), were 1.3 J/m² too high on average, and their differences hardly beat predicting none (1.15 against 1.26 J/m²). The work functions of 41 faces, nearly all of elements, were 0.31 eV off, and 0.11 eV too low on average. Works between other compounds, and the distance, are unchecked. About a fifth of the library was added after this comparison: most of its magnets, ordered alloys and semimetals, every crystal of over 24 atoms, and those with Pr, Nd or a noble gas.", "properties": {"work of separation": {"bar": "missed, with an error in a change of 1.18 J/m², against a bar of 0.45 and 1.44 for predicting no change", "least_change_taken_as_resolved": "1.45 J/m²"}, "contact potential": {"bar": "missed, with an error in a change of 0.41 eV, against a bar of 0.30 and 0.82 for predicting no change", "least_change_taken_as_resolved": "0.45 eV"}}}, "warnings": ["Nothing tests how far the two crystals would react in time, or whether this interface could be grown. Other faces, endings or oxygen contents can give very different values."], "substrate": {"formula": "VRh3", "space_group": "Pm-3m", "lattice_lengths_A": [3.769, 3.769, 3.769], "face": "(110)", "cells_in_the_ending": 1, "outer_planes_before_relaxing": "Rh₂, VRh at 1.3 Å, Rh₂ at 2.7 Å", "on_the_relaxed_bare_face": "each element's outermost atom lies at a depth of 0.0 Å for Rh and 1.2 Å for V", "bare_work_function_eV": 4.31}, "film": {"formula": "Ti5Si3", "space_group": "P6_3/mcm", "lattice_lengths_A": [7.44, 7.44, 5.104], "face": "(10-10)", "cells_in_the_ending": 1, "outer_planes_before_relaxing": "Ti₂Si₂, Ti₂ at 1.6 Å, Ti₂ at 2.1 Å, Si₂ at 2.5 Å", "on_the_relaxed_bare_face": "each element's outermost atom lies at a depth of 0.0 Å for Si and 0.1 Å for Ti", "note": "The lattice lengths are the unstrained crystal's, and the bare levels the strained film's.", "bare_work_function_eV": 4.0}, "fit": "1 cell of Ti₅Si₃(10-10) on 2 of VRh₃(110), with [0001] along [1-10], in 40.2 Å² and 72 atoms; the film is strained by +4.5% and +1.3% in the plane and −1.3% along its normal", "values": {"work_of_separation_J_per_m2": 5.6, "shortest_distance_across_A": 2.31, "contact_potential_eV": -0.32}, "standard_errors": {}, "definitions": {"work_of_separation_J_per_m2": "The energy to part the interface into two relaxed slabs, with the film still strained.", "shortest_distance_across_A": "The shortest distance between an atom of the substrate and one of the film.", "contact_potential_eV": "The film's work function less the substrate's, on the bare faces that join."}, "search": ["the learned potential PET-MAD, with D3's dispersion, relaxed 72 placings of 9 pairs of endings, and has a work of separation of 5.86 J/m² for this one", "VRh₃ ends, before relaxing and in one cell of its face, in Rh₂, VRh at 1.3 Å, Rh₂ at 2.7 Å", "Ti₅Si₃ ends, before relaxing and in one cell of its face, in Ti₂Si₂, Ti₂ at 1.6 Å, Ti₂ at 2.1 Å, Si₂ at 2.5 Å"], "other_endings": ["in the same DFT with Ti₅Si₃ ending in Ti₂, Ti₂ at 0.5 Å, Si₂ at 0.9 Å, Si₂ at 2.3 Å, which ranks 0.29 J/m² behind: contact potential −0.58 eV and work of separation 5.28 J/m², with a bare work function of 3.73 eV for Ti₅Si₃ and Ti–Rh nearest across (its joined cell's furthest atom, of Ti, moved 0.26 Å)", "in the same DFT with VRh₃ ending in Rh, VRh at 1.3 Å, Rh₂ at 2.7 Å (the cut goes through a plane of Rh₂, and leaves it partly filled, with Rh) and Ti₅Si₃ ending in Ti₂, Ti₂ at 0.5 Å, Si₂ at 0.9 Å, Si₂ at 2.3 Å, which ranks 0.38 J/m² behind: contact potential −0.44 eV and work of separation 5.39 J/m², with a bare work function of 4.17 eV for VRh₃, a bare work function of 3.73 eV for Ti₅Si₃ and Si–Rh nearest across (its joined cell's furthest atom, of Rh, moved 2.18 Å; less sure, for a rearranged joined cell and a rearranged bare slab)"], "bonding": "shortest distance across 2.31 Å (Si–Rh, the film's atom first); contacts within 1.17 times their covalent radii and 0.7 Å of both atoms' shortest: Si–Rh 22.4 per nm² at 2.31–2.88 Å, Ti–Rh 32.4 per nm² at 2.55–3.19 Å, Si–V 2.5 per nm² at 2.63 Å, Ti–V 2.5 per nm² at 2.89 Å", "structure": {"cell_A": [[0.0, 5.331, 0.0], [-7.539, 0.0, 0.0], [0.0, 0.0, 38.4]], "symbols": "V Rh Rh Rh V Rh Rh Rh V Rh Rh Rh V Rh Rh Rh V Rh Rh Rh V Rh Rh Rh V Rh Rh Rh V Rh Rh Rh V Rh Rh Rh V Rh Rh Rh Ti Ti Ti Ti Si Si Si Si Ti Ti Ti Ti Ti Ti Si Si Ti Ti Ti Ti Si Si Si Si Ti Ti Ti Ti Ti Ti Si Si", "substrate_atoms": 40, "positions_from_the_learned_potential_A": [[-3.77, 2.67, 7.34], [-3.77, 5.33, 7.19], [-1.89, 3.98, 8.35], [-1.88, 1.35, 8.35], [-3.77, 0.0, 9.74], [-3.77, 2.66, 9.75], [-1.89, 1.33, 11.07], [-1.89, 4.0, 11.07], [-3.77, 2.67, 12.41], [-3.77, 0.0, 12.41], [-1.88, 4.0, 13.74], [-1.88, 1.33, 13.74], [-3.75, 5.33, 15.05], [-3.77, 2.67, 15.06], [-1.9, 1.33, 16.39], [-1.9, 4.0, 16.39], [-3.76, 2.66, 17.56], [-3.83, 0.0, 17.71], [-1.9, 3.99, 19.02], [-1.89, 1.35, 19.02], [-0.0, 2.67, 7.34], [-0.0, 5.33, 7.19], [-5.65, 3.98, 8.35], [-5.65, 1.35, 8.35], [-0.0, 0.0, 9.74], [-0.0, 2.66, 9.75], [-5.65, 1.33, 11.07], [-5.65, 4.0, 11.07], [0.0, 2.67, 12.41], [0.0, 0.0, 12.41], [-5.65, 4.0, 13.74], [-5.65, 1.33, 13.74], [-0.0, 0.0, 15.04], [-0.0, 2.67, 15.06], [-5.66, 1.34, 16.43], [-5.66, 3.99, 16.43], [-7.46, 2.67, 17.61], [-7.52, 0.0, 17.68], [-5.68, 3.99, 19.31], [-5.66, 1.33, 19.31], [-6.7, 2.67, 31.21], [-4.63, 0.01, 31.21], [-1.9, 4.0, 30.77], [-1.9, 1.34, 30.77], [-7.14, 0.0, 30.64], [-4.19, 2.67, 30.64], [-0.45, 2.67, 29.05], [-3.35, 0.0, 29.05], [-5.67, 4.0, 28.8], [-5.67, 1.34, 28.8], [-0.94, 0.01, 28.21], [-2.85, 2.67, 28.21], [-7.51, 2.68, 26.62], [-3.82, 5.32, 26.62], [-4.84, 2.67, 26.62], [-6.49, 0.0, 26.62], [-2.8, 2.67, 25.1], [-0.99, 0.01, 25.09], [-5.67, 4.0, 24.54], [-5.67, 1.34, 24.54], [-3.35, 0.01, 24.11], [-0.44, 2.68, 24.11], [-4.1, 2.67, 22.89], [-7.22, 0.0, 22.87], [-1.9, 4.01, 22.21], [-1.89, 1.34, 22.21], [-4.87, 5.33, 22.01], [-6.44, 2.67, 22.01], [-3.81, 2.68, 20.42], [-7.53, 0.01, 20.37], [-0.37, 2.68, 20.15], [-3.44, 0.02, 20.11]], "relaxed_positions_A": [[-3.77, 2.67, 7.34], [-3.77, 5.33, 7.19], [-1.89, 3.98, 8.35], [-1.88, 1.35, 8.35], [-3.77, 0.0, 9.74], [-3.77, 2.66, 9.75], [-1.89, 1.33, 11.07], [-1.89, 4.0, 11.07], [-3.77, 2.67, 12.41], [-3.77, 0.0, 12.41], [-1.88, 4.0, 13.74], [-1.88, 1.33, 13.74], [-3.76, 5.33, 15.08], [-3.77, 2.67, 15.05], [-1.9, 1.33, 16.39], [-1.9, 4.0, 16.39], [-3.78, 2.67, 17.56], [-3.84, -0.0, 17.72], [-1.89, 4.0, 19.01], [-1.89, 1.34, 19.01], [-0.0, 2.67, 7.34], [-0.0, 5.33, 7.19], [-5.65, 3.98, 8.35], [-5.65, 1.35, 8.35], [0.0, 0.0, 9.74], [-0.0, 2.66, 9.75], [-5.65, 1.33, 11.07], [-5.65, 4.0, 11.07], [0.0, 2.67, 12.41], [0.0, 0.0, 12.41], [-5.65, 4.0, 13.74], [-5.65, 1.33, 13.74], [-0.0, 0.0, 15.05], [-0.0, 2.67, 15.07], [-5.66, 1.34, 16.42], [-5.66, 3.99, 16.42], [-7.45, 2.67, 17.69], [-7.52, 0.0, 17.67], [-5.66, 3.99, 19.28], [-5.65, 1.33, 19.29], [-6.69, 2.67, 31.29], [-4.63, 0.01, 31.29], [-1.89, 4.01, 30.86], [-1.89, 1.34, 30.85], [-7.13, 0.01, 30.73], [-4.19, 2.67, 30.73], [-0.44, 2.68, 29.14], [-3.34, 0.01, 29.14], [-5.66, 4.0, 28.88], [-5.66, 1.34, 28.88], [-0.94, 0.01, 28.29], [-2.85, 2.67, 28.29], [-7.51, 2.68, 26.71], [-3.81, 5.32, 26.71], [-4.83, 2.67, 26.71], [-6.49, 0.01, 26.71], [-2.81, 2.67, 25.16], [-0.96, 0.01, 25.14], [-5.66, 4.01, 24.6], [-5.66, 1.34, 24.6], [-3.34, 0.01, 24.19], [-0.44, 2.68, 24.18], [-4.1, 2.67, 22.93], [-7.21, 0.0, 22.89], [-1.9, 4.01, 22.28], [-1.89, 1.34, 22.28], [-4.83, 5.33, 22.06], [-6.46, 2.67, 22.05], [-3.77, 2.67, 20.45], [-7.53, 0.01, 20.37], [-0.47, 2.67, 20.25], [-3.4, 0.01, 20.17]], "largest_force_eV_per_A": 0.02}, "run_times": ["structure search with the learned potential PET-MAD and D3 (72 atoms): 208 s on 16 vCPUs (AMD EPYC).", "r²SCAN+rVV10 relaxation of a slab in our DFT code, 7 runs (32 to 72 atoms): 41 to 221 s each on 16 vCPUs (AMD EPYC, Intel Xeon).", "r²SCAN+rVV10 single point of a slab in our DFT code, 7 runs (32 to 72 atoms): 21 to 128 s each on 16 vCPUs (AMD EPYC, Intel Xeon)."]}